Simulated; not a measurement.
{"formula": "YFe3", "space_group": "R-3m", "property": "relaxed structure and ground state", "method": {"name": "rVV10", "program": "VASP 6.6.1", "in_general": "The crystal is relaxed with density functional theory in VASP, a plane-wave PAW code, using rVV10, a nonlocal van der Waals functional, with spin. DFT starts from a learned potential's guess (PET-MAD or PET-OMat) where that lies near the starting structure, and from the starting structure too where the guess goes far. A few collinear magnetic orders are tried wherever a moment survives, and the relaxation keeps the starting symmetry unless such an order lowers it. All this is at 0 K, for perfectly ordered crystals, without zero-point energy, spin–orbit coupling or a Hubbard U. VASP gives the energies, forces and stresses, and our own optimiser moves the atoms and the cell, with the stress corrected for the finite cutoff.", "caveats": ["This functional's exchange is a GGA's, which makes a magnetic insulator's gap far too narrow, or closes it. In our test rev-vdW-DF2 gave NiCl₂ 1.0 eV, where HSE06 gave 4.2."]}, "notes": ["This functional's exchange is a GGA's, which makes a magnetic insulator's gap far too narrow, or closes it. In our test rev-vdW-DF2 gave NiCl₂ 1.0 eV, where HSE06 gave 4.2."], "structure": {"cell": {"a": 5.089, "c": 24.299}, "sites": [["Y", "3a", 0, 0, 0], ["Y", "6c", 0, 0, 0.142], ["Fe", "3b", 0, 0, 0.5], ["Fe", "6c", 0, 0, 0.3326], ["Fe", "18h", 0.1666, 0.8334, 0.4146]], "relaxed_in": "rVV10", "starting_structure": "a calculated one from the Materials Project", "before_relaxation": {"space_group": "R-3m", "cell": {"a": 5.147, "c": 24.315}, "sites": [["Y", "3a", 0, 0, 0], ["Y", "6c", 0, 0, 0.142], ["Fe", "3b", 0, 0, 0.5], ["Fe", "6c", 0, 0, 0.3326], ["Fe", "18h", 0.166, 0.834, 0.4143]]}}, "values": {"volume_Å3_per_atom": 15.14, "density_g_per_cm3": 7.03, "formation_energy_eV_per_atom": -0.069, "band_gap_eV": 0.0, "magnetic_order": "ferromagnetic", "net_spin_moment_μB_per_formula_unit": 5.05, "largest_atomic_spin_moment_μB": 2.11}, "notes_on_the_results": {"notes": ["Relaxed YFe₃: space group R-3m, 12 atoms in the primitive cell, 15.14 Å³ per atom, 7.03 g/cm³", "Neighbours: Y1 has 18 Fe (6 at 2.94 and 12 at 3.22 Å) and 2 Y at 3.45 Å. Y2 has 12 Fe (6 at 2.94, 3 at 3.00 and 3 at 3.05 Å) and 4 Y (3 at 3.17 and 1 at 3.45 Å). Fe1 has 6 Fe at 2.54 Å and 6 Y at 3.00 Å [icosahedron]. Fe2 has 9 Fe (3 at 2.45, 3 at 2.47 and 3 at 2.94 Å) and 3 Y at 2.94 Å. Fe3 has 7 Fe at 2.45 to 2.55 Å and 5 Y (2 at 2.94, 1 at 3.05 and 2 at 3.22 Å) [icosahedron].", "Formation energy: −0.069 eV per atom, from hcp Y (space group P6_3/mmc) and ferromagnetic bcc Fe (space group Im-3m).", "Magnetism: ferromagnetic, with a net moment of 5.05 μB per formula unit (μ₀M = 0.973 T). The moments within atomic spheres, whose radii are about 0.4 of each atom's shortest bond and so grow with it, are Y1 −0.21, Y2 −0.27, Fe1 1.79, Fe2 2.11, Fe3 1.86 μB. The opposed moments on Y are too small to count in the order's name, and over 0.5 μB they would make it ferrimagnetic.", "This is the lowest state found from 14 collinear starts (six more did not converge). On the structure relaxed from parallel spins, rougher runs with fewer k-points give the states these energies in meV per Fe, by the share of Fe2–Fe3 pairs that are opposed: parallel, 0; half at 2.44 Å and half at 2.47 Å, +76; none at 2.44 Å and all at 2.47 Å, +81; 2/3 at 2.44 Å and none at 2.47 Å, +85. With each relaxed and with the full k-points, the best other state lies 66 meV per Fe higher. The list leaves out the state without moments, which lies at +252.", "Band gap (rVV10): none, so it is a metal. The density of states at the Fermi level, averaged over about 0.1 eV, is 0.93 per eV per atom. Its spin polarisation is 12%, in favour of the majority spin."]}, "run_times": {"this_calculation": ["VASP, rVV10 single point, 17 runs (12 atoms): from 2.4 min (36 k-points, spin-polarised, light settings) to 97 min (196 k-points, spin-polarised, light settings) on 16 vCPUs, summing to 3.4 h.", "VASP, rVV10 single point (24 atoms, 100 k-points, spin-polarised, light settings): 1.9 h on 32 vCPUs (AMD EPYC).", "The learned potential PET-OMat, finite-difference Hessian to precondition DFT's relaxation, 4 runs (12 atoms): 8 to 11 s each on 4 vCPUs, summing to 41 s.", "VASP, rVV10 relaxation, 4 runs (12 atoms, spin-polarised): from 31 min (256 k-points, 3 steps) to 2.7 h (256 k-points, 5 steps) on 16 vCPUs, summing to 5.6 h.", "VASP, rVV10 single point, with its SCF unconverged, 10 runs (24 atoms, spin-polarised, light settings): from 1.8 h (98 k-points) to 6.1 h (100 k-points) on 32 vCPUs (AMD EPYC), summing to 30 h.", "VASP, rVV10 single point, with its SCF unconverged, 2 runs (12 atoms, 108 k-points, spin-polarised, light settings): 1.7 to 1.8 h each on 16 vCPUs (AMD EPYC).", "VASP, check of an input that wasn't run, unfinished, 5 runs: 1 to 3 s each on 32 vCPUs, summing to 9 s.", "VASP, check of an input that wasn't run, unfinished, 2 runs: 2 to 3 s each on 16 vCPUs (AMD EPYC).", "VASP, rVV10 relaxation, with its SCF unconverged (12 atoms, 256 k-points, spin-polarised): 2.6 h on 16 vCPUs (AMD EPYC).", "VASP, rVV10 single point with band energies (12 atoms, 256 k-points, bands at 88 k-points, spin-polarised): 28 min on 16 vCPUs (Intel Xeon).", "Together these used 1256 vCPU-hours."]}}